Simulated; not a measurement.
{"formula": "Sr2LuUO6", "space_group": "Fm-3m", "property": "effective masses", "method": {"name": "r²SCAN+U without spin–orbit coupling or phonons, as the bare bands' conductivity masses, averaged over each edge's carriers at 300 K", "program": "The DFT code and BoltzTraP2 26.3.1"}, "notes": ["The distance to the next band is the least at one k-point, among the states within 0.1 eV of the edge.", "The masses are averaged over magnetic domains.", "r²SCAN puts lutetium's filled 4f level too high, so it may form the valence top here or mix into it, where a real crystal's doesn't.", "The moments are held in their order, which a real crystal may have lost at 300 K. Another order, even of nearly the same energy, can halve or double a heavy mass.", "Values are capped at 50 mₑ. A heavier mass is only rough, and the interpolation's noise can make it far too light.", "These masses can depend strongly on the U, and with the same U two codes differed by a quarter in one of our tests. Real carriers in such a crystal may hop as small polarons, which are left out.", "In reality an actinide's 5f bands are much changed by spin–orbit coupling and by correlation, which are left out, so the figures for any edge that is made of them are only a rough guide.", "The remaining notes are on the crystal's structure and ground state.", "The ground state's moments on uranium are the spins alone, without the orbital moments that spin–orbit coupling brings. The real moments on uranium, and their order, may be quite different, or they may vanish.", "In our tests on UO₂, CeO₂ and CeF₃, the gap in r²SCAN+U was about 1 to 3 eV too narrow (against the measured gaps in Chen and Kaltsoyannis, J. Phys. Chem. C 126, 11426, 2022; Lukens et al., Chemical Science, 2023; and Itoh et al., Journal of Luminescence, 2009).", "With spin–orbit coupling a gap in r²SCAN+U is usually too narrow, so it needn't be nearer the real one than the gap without.", "r²SCAN+U can choose the wrong magnetic order, or give one to a crystal that really has none."], "caution": "Some of these results are doubtful; see the notes after them.", "values": {"electron_mass_mₑ": 4.6, "electron_density_of_states_mass_mₑ": 13, "effective_density_of_conduction_states_at_300_K_per_cm3": 1.2e+21, "distance_to_the_next_conduction_band_of_its_spin_eV": 0.0, "hole_mass_mₑ": "over 50", "hole_density_of_states_mass_mₑ": 36, "effective_density_of_valence_states_at_300_K_per_cm3": 5.4e+21, "distance_to_the_next_valence_band_of_its_spin_eV": 1.11}, "structure": {"cell": {"a": 8.57}, "sites": [["Sr", "8c", 0.25, 0.25, 0.25], ["Lu", "4a", 0, 0, 0], ["U", "4b", 0.5, 0.5, 0.5], ["O", "24e", 0.2518, 0, 0]], "relaxed_in": "r²SCAN+U (U = 1 eV on uranium)", "starting_structure": "a calculated one from the Alexandria database"}, "ground_state": {"method": "r²SCAN+U", "program": "dft", "energy_above_hull_meV_per_atom": 82, "magnetic_order": "antiferromagnetic"}, "notes_on_the_results": {"notes": ["Two bands of one spin meet at the conduction bottom, to within 5 meV.", "Holes: 2000 mₑ in all directions. Their density-of-states mass, with all bands and valleys, is 36.1 mₑ. At the edge's own wavevector, the next band of its spin lies 1.37 eV lower. Among the states within 0.1 eV of the edge, that vertical distance falls to about 1.11 eV.", "The magnetic cell is twice as large as the crystal's primitive cell. That folds the bands, so the next band can be the same one, brought from another wavevector."], "on_the_method": {"known_error": "We have no test on magnets or on bands as narrow as its electrons' and holes', whose masses depend strongly on the functional and the U, and whose real carriers often hop as small polarons."}}, "run_times": {"this_property": ["r²SCAN+U single point with band energies, 6 runs (20 atoms, 108 k-points, spin-polarised): from 21 s (bands at 1 k-point) to 3.8 min (bands at 320 k-points) on 16 vCPUs (Intel Xeon), summing to 12 min.", "BoltzTraP2, band interpolation and Boltzmann transport (20 atoms, 24 bands, 254 irreducible k-points): 8 s on 4 vCPUs (AMD EPYC).", "Together these used 3.1 vCPU-hours."]}}